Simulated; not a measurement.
{"formula": "ScZrRu", "space_group": "Ima2", "property": "orbital make-up of the electronic states", "method": {"name": "r²SCAN, with Löwdin's projections of the states", "program": "our DFT code", "known_error": "In our tests on 61 crystals, our DFT code and VASP agreed within 0.05 eV on a centre and 1 point on a share nine times in ten, but another choice of orbitals often changes a share by 10 to 60% of itself, and typically moves a centre by 0.1 eV, or by 0.3 for an early metal's d and 0.7 for a metal's p."}, "notes": ["Our DFT code projects the states on free atoms' orbitals, made orthogonal by Löwdin's method, and our own script averages over energy, so counts and shares are approximate.", "A shell's centre is the mean energy of the middle 80% of its filled states, over all its element's atoms, and its marks are the means around their 10% and 90% points. Its count includes its share of the bonds, so a formally empty shell has one too.", "Energies are from the Fermi level, and states are counted down to −12 eV, or −17 for Sc 3d and Zr 4d. A shell may have gaps between its marks, so its centre is a mean and needn't be a level. Weight in a distant band can pull a mark far out, and the centre too.", "Densities of states are of both spins, and are converged to about 5%, except beside narrow peaks and in dips. Those at the Fermi level are averaged over about 0.1 eV, so beside a steep edge they take in its tail.", "The rest of the states lies in shells that aren't named, such as most elements' outer s, or in no orbital, as between the atoms. Most metals' empty p shells aren't projected on, so their neighbours' counts and shares take in part of that weight.", "The d shell of Sc is wide enough to take in part of the neighbours' states, so its weight in the filled states and at the Fermi level can be too high."], "values": {"filled_shells": {"Sc 3d": {"electrons_per_atom": 1.7, "centre_eV": -1.75, "lower_mark_eV": -3.3, "upper_mark_eV": -0.2}, "Zr 4d": {"electrons_per_atom": 3.0, "centre_eV": -1.95, "lower_mark_eV": -3.6, "upper_mark_eV": -0.2}, "Ru 4d": {"electrons_per_atom": 7.5, "centre_eV": -2.41, "lower_mark_eV": -3.5, "upper_mark_eV": -1.1}}, "states_at_the_fermi_level_per_eV_per_atom": 0.97, "mean_states_per_eV_per_atom_in_ranges_from_the_fermi_level": {"−1.5 to 0 eV": 0.91, "−0.3 to 0 eV": 1.08, "0 to 0.3 eV": 0.96, "0 to 1.5 eV": 1.03}, "shares_at_the_fermi_level_percent": {"Zr 4d": 43, "Sc 3d": 29, "Ru 4d": 12, "the rest": 16}, "states_at_the_fermi_level_per_eV_per_atom_of_its_element": {"Sc 3d": 0.85, "Zr 4d": 1.27, "Ru 4d": 0.35}}, "structure": {"cell": {"a": 5.97, "b": 6.371, "c": 6.305}, "sites": [["Sc", "4b", 0.25, 0.1745, 0], ["Zr", "4b", 0.25, 0.6848, 0.1451], ["Ru", "4a", 0, 0, 0.338]], "relaxed_in": "r²SCAN", "starting_structure": "a calculated one from the Alexandria database"}, "ground_state": {"method": "r²SCAN", "program": "our DFT code", "energy_above_hull_meV_per_atom": 97, "magnetic_order": "none"}, "notes_on_the_results": {"notes": ["Within 1.5 eV of the Fermi level the density of states, per eV and atom and averaged over about 0.1 eV, is highest (1.43) at −1.30 eV. Within 1.5 eV of the Fermi level it is lowest (0.47) at −0.55 eV."]}, "run_times": {"this_property": ["Our DFT code, r²SCAN single point with density of states (6 atoms, 8×8×8 k-mesh, 15×15×15 k-mesh for the density of states): 50 s on 16 vCPUs (Intel Xeon)."]}}